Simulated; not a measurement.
{"formula": "Rb2SbF5", "space_group": "Cmcm", "property": "band gap", "method": {"name": "HSE06, without phonons or spin–orbit coupling, but for the values that name the coupling", "program": "dft"}, "notes": ["HSE06's band edges were sought on its k-mesh, at points where the ground state's bands lie at or near their edges, and where its own levels pointed to a narrower gap. So a place that symmetry doesn't fix is usually taken from those bands, and is only rough.", "The change that spin–orbit coupling makes to the gap is from HSE06 made self-consistent with it.", "Coordinates of k are in the reciprocal axes of the conventional cell."], "structure": {"cell": {"a": 6.403, "b": 13.658, "c": 6.821}, "sites": [["Rb", "4c", 0, 0.0572, 0.25], ["Rb", "4c", 0, 0.7415, 0.25], ["Sb", "4c", 0, 0.411, 0.25], ["F", "4c", 0, 0.2673, 0.25], ["F", "16h", 0.2317, 0.3829, 0.0417]], "relaxed_in": "r²SCAN", "starting_structure": "a calculated one from the Materials Cloud three-dimensional crystals database, as copied in the data set Massive Atomic Diversity"}, "values": {"band_gap_eV": 6.12, "gap_type": "indirect", "valence_top_at": "Γ", "conduction_bottom_at": "near k = (0, 1, 0.21)", "least_direct_gap_eV": 6.24, "least_direct_gap_at": "near k = (0, 1, 0.21)", "band_gap_with_spin_orbit_eV": 6.09, "least_direct_gap_with_spin_orbit_eV": 6.21}, "ground_state": {"method": "r²SCAN", "program": "dft", "energy_above_hull_meV_per_atom": 0, "band_gap_eV": 5.33, "band_gap_with_spin_orbit_eV": 5.3, "magnetic_order": "none"}, "notes_on_the_results": {"on_the_method": {"known_error": "In our tests on 19 halides to which it gave over 6 eV, HSE06 was 2 eV narrower than the measured gap on average."}}, "run_times": {"this_property": ["HSE06 single point with band energies, 2 runs (16 atoms, 3×3×3 k-mesh): 21 s (bands at 8 k-points) and 31 s (bands at 1 k-point) on 16 vCPUs.", "HSE06+SOC single point with band energies (16 atoms, 3×3×3 k-mesh, bands at 1 k-point): 1.8 min on 32 vCPUs (Intel Xeon).", "Together these used 70 vCPU-minutes."]}}